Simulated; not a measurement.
{"formula": "Ru3Al2Si3", "space_group": "P-1", "property": "point defect", "of": {"defect": "Ti on Al's site", "site": ["Al", "2i", 0.4219, 0.6749, 0.0592]}, "method": {"name": "r²SCAN supercell at one k-point, searched from several starting structures in PBEsol, corrected for its size, and set against HSE06's band edges", "program": "VASP 6.6.1, with our DFT code for the band edges and the permittivity, and pydefect 0.10.1 for the correction", "known_error": "Twenty-nine levels of Ti to Cu, nearly all in tetrahedral semiconductors, were 0.2 eV from measured ones on average, but both in gaps of over 3.5 eV were 0.8 too high; formation energies were 0.5 eV off for Schottky and Frenkel pairs, nearly all in halides, and a like calculation of neutral oxygen vacancies was 0.8 eV off."}, "notes": ["The remaining notes are on the crystal's structure and ground state.", "In an intermetallic compound, boride, carbide or silicide of a transition metal, the gap in r²SCAN can be too wide as well as too narrow."], "caution": "Some of these results are doubtful; see the notes after them.", "values": {"host_band_gap_eV": 0.6, "stable_charges": [1, 0], "further_charges_may_be_stable": true, "transition_levels": [{"charges": "+1/0", "above_valence_band_eV": 0.21, "below_conduction_band_eV": 0.4}], "formation_energy_with_fermi_level_at_valence_band_top_eV": {"+1": 0.99, "0": 1.2, "-1": 1.9}, "formation_energy_with_fermi_level_in_mid_gap_eV": 1.2, "growth_for_these_energies": {"favours_the_defect": "most", "chemical_potentials_from_elements_at_0_K_eV": {"Ti": -1.37, "Al": -0.71}, "in_equilibrium_with": ["solid Ru₂Si₃ from the Materials Project", "solid TiRuSi from the Materials Project", "solid Ru₂TiSi from the Materials Project"]}, "unpaired_electrons": {"+1": 0, "0": 1}, "capture_of_a_carrier": {"charge_before": 1, "captures": "electron", "zero_phonon_line_eV": 0.4, "relaxation_energy_eV": 0.34, "mean_phonon_energy_meV": 23, "huang_rhys_factor": 14.3, "classical_barrier_to_nonradiative_capture_eV": 0.0, "emission_peak_if_radiative_eV": null, "emission_width_at_300_K_eV": null}}, "structure": {"cell": {"a": 4.756, "b": 6.635, "c": 7.817, "alpha": 102.7, "beta": 106.35, "gamma": 100.59}, "sites": [["Ru", "2i", 0.0399, 0.2886, 0.4217], ["Ru", "2i", 0.1372, 0.32, 0.0571], ["Ru", "2i", 0.3683, 0.0269, 0.2343], ["Al", "2i", 0.048, 0.643, 0.2681], ["Al", "2i", 0.4219, 0.6749, 0.0592], ["Si", "2i", 0.1891, 0.9771, 0.8884], ["Si", "2i", 0.2657, 0.0253, 0.5227], ["Si", "2i", 0.4589, 0.5848, 0.6484]], "relaxed_in": "r²SCAN", "starting_structure": "a guess, made by putting other elements into another crystal's structure, and relaxing or resizing it with learned potentials"}, "ground_state": {"method": "r²SCAN", "program": "our DFT code", "energy_above_hull_meV_per_atom": 0, "magnetic_order": "none"}, "notes_on_the_results": {"notes": ["Charges from +1 to −1 were calculated, in a supercell of 80 atoms whose images lie 10.5 Å apart. There, at one mean-value k-point, away from Γ, VASP relaxed twelve defect structures with PBEsol, and then, with r²SCAN, the best at each charge that the defect held. A relaxation stops, often at its first step in the second functional, once it is predicted to gain under 4 meV more in the first or 8 meV in the second, and that gain is counted. One that runs out of steps may have up to 50 meV left. The size correction (after Kumagai and Oba) uses a static permittivity of 35 to 43 by axis, from our DFT code's perturbation theory with r²SCAN. That functional gives this crystal a direct gap of only 0.19 eV, so the permittivity is a rough one, from a coarse k-mesh that avoids the points of high symmetry. Of two sites it is on the one that is lowest at a charge of +1, by 0.25 eV in PBEsol. Its other charges were started only there, and on another site its levels may differ.", "Aligned by the mean electrostatic potential, HSE06's valence-band top lies 0.27 eV below r²SCAN's, and its conduction-band bottom 0.13 eV above r²SCAN's, whose gap is 0.21 eV with the supercell's settings. Unless it is said below, a deep level stays put while those edges move, so its depth changes by that edge's shift.", "No negative state was found to be stable in the gap (though the crossing (0/−1) lies only 0.11 eV inside the conduction band).", "At a charge of +1, it has 4 Ru at 2.49 to 2.55 Å, 2 Si at 2.57 to 2.77 Å and 3 Al at 2.68 to 2.91 Å, where Al had 4 Ru at 2.49 to 2.57 Å, 2 Si at 2.55 to 2.86 Å and 3 Al at 2.62 to 2.94 Å. At a charge of 0, with one unpaired electron and 53% of the atoms' spin on one Ti, it has 4 Ru at 2.48 to 2.68 Å, 3 Si at 2.58 to 2.78 Å and 3 Al at 2.67 to 2.96 Å, where Al had 4 Ru at 2.49 to 2.57 Å, 2 Si at 2.55 to 2.86 Å and 3 Al at 2.62 to 2.94 Å, and lies 0.5 Å off the site.", "At a charge of +1 the defect can capture an electron from the conduction-band bottom, which frees 0.40 eV. The atoms then move, by 2.6 amu^½ Å in mass-weighted distance, and give 0.34 eV to phonons, so the emission peaks at 0.06 eV. Of that relaxation, 0.04 eV is the correction for the cell's size, mostly for the ions' polarisation beyond it. The motion and its forces are only those within the cell. By the forces that set off that motion, the phonons' mean energy is 23 meV, and so the Huang–Rhys factor is 14. That makes the band 0.21 eV wide at half its height in the cold, and 0.32 eV at 300 K. The two states' parabolas cross 0.00 eV up, which is the classical barrier to capture without light. Any error in HSE06's gap passes into these energies. Stiff modes rule the phonons' mean energy, so the Huang–Rhys factor is a lower bound. This isn't the light of a transition within Ti's own d or f shells, which wasn't calculated. By these energies so much of what the capture frees goes to phonons that it would hardly give light, so its peak and width are only for information. In our tests in GaN, this method's emission peaks were 0.15 to 0.9 eV too low.", "Where Ti has a partly filled d or f shell, its levels are less sure, since r²SCAN misplaces such a shell. At a charge of −1 the extra electrons spread widely from each of the search's usual starting structures that settled in PBEsol, whose conduction band lies too low. A DX centre isn't ruled out.", "At a charge of −1, where it isn't stable, the last carriers may be the band's own, which only so small a cell holds near the defect. The level (+1/0) lies inside r²SCAN's own valence band, and would leave the gap if it moved with that edge to HSE06's. Only the nearest neighbours are listed, so longer bonds may be left out."]}, "run_times": {"this_property": ["Our DFT code, r²SCAN single point (16 atoms, 45 k-points): 10 s on 4 vCPUs (AMD EPYC).", "Our DFT code, HSE06 single point with band energies, 2 runs (16 atoms, 72 k-points): 4.1 min (bands at 5 k-points) and 4.9 min (bands at 7 k-points) on 16 vCPUs (AMD EPYC).", "Our DFT code, r²SCAN single point with band energies (16 atoms, 96 k-points, bands at 4 k-points): 7 s on 16 vCPUs (AMD EPYC).", "Our DFT code, r²SCAN DFPT permittivity and Born charges with their ground state (16 atoms, 45 k-points): 2.4 min on 16 vCPUs (AMD EPYC).", "Our DFT code, r²SCAN DFPT Γ-point phonons with their ground state (16 atoms, 45 k-points): 44 s on 16 vCPUs (AMD EPYC).", "pydefect, finite-size charge corrections, 12 runs: 2 to 3 s each on 4 vCPUs (AMD EPYC), summing to 35 s.", "Its runs, timed or not, include those on the perfect crystal, and any on an element, but not those behind its hull of competing phases."]}}